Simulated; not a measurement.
{"formula": "BaSr6", "space_group": "P-1", "property": "electron–phonon coupling and superconductivity", "method": {"name": "An attempt at harmonic phonons and their coupling to the electrons by linear response in r²SCAN, without spin–orbit coupling, and then at the isotropic Eliashberg equations, with an assumed μ* of 0.13, the conventional value (arXiv:cond-mat/9604124), which we take at the phonons' root mean square energy", "program": "dft", "known_error": "In our tests on 39 superconductors it gave 0.3 to 5.5 times the measured transition temperature, and typically 1.3 times, on 20 its λ was typically 1.5 times the value inferred from experiment, and a few metals that hardly superconduct, or don't, got transitions of up to 12 K."}, "notes": ["The DFT code relaxed the crystal again in r²SCAN, where its volume is 2.2% smaller, its cell's proportions change by 9% and its atoms move by up to 0.11 Å. Linear response gave its harmonic phonons and their coupling to the electrons, on a mesh that stands for a supercell 12 Å wide. The electrons' smearing of 0.4 eV, with which the phonons were calculated, can hide a weak charge-density wave. For the sums over the Fermi surface, the phonons and their coupling were interpolated onto a much denser mesh."], "caution": "Some of these results are doubtful; see the notes after them.", "structure": {"cell": {"a": 4.232, "b": 10.355, "c": 10.771, "alpha": 115.09, "beta": 101.32, "gamma": 97.85}, "sites": [["Ba", "1a", 0, 0, 0], ["Sr", "2i", 0.1467, 0.5652, 0.8551], ["Sr", "2i", 0.303, 0.142, 0.7081], ["Sr", "2i", 0.423, 0.7107, 0.5717]], "relaxed_in": "r²SCAN", "starting_structure": "a calculated one from the Alexandria database"}, "values": {"electron_phonon_coupling_lambda": null, "superconducting_temperature_K": null}, "ground_state": {"method": "r²SCAN", "program": "dft", "energy_above_hull_meV_per_atom": 1, "magnetic_order": "antiferromagnetic"}, "notes_on_the_results": {"notes": ["No value is given. The ground state has moments, which a run in PBEsol didn't keep, and this calculation is of the crystal without them.", "The run's numbers follow all the same. They may be far off.", "Coupling: λ = 0.19, with 0.90 states per eV per atom at r²SCAN's Fermi level. The phonons that couple have a logarithmic mean of 4.1 meV and a root mean square of 5.9 meV, so λ⟨ω²⟩ = 7 meV². That product goes inversely as the mass of the atoms that move, so it weighs light atoms most, and compares the strength of scattering only between crystals of like masses. The highest phonon is 12.6 meV.", "Phonons under 4.2 meV give half of λ. By wavevector, the 31% of the zone that couples most strongly gives half. The three lowest of the 21 branches give 54%. By the atoms that move, Ba gives 0.04 and Sr gives 0.15.", "Transition: the isotropic Eliashberg equations give none down to 0.1 K with an assumed repulsion of μ* = 0.13, or even 0.10.", "The coupling makes the electrons 1 + λ = 1.19 times as heavy, and with that their heat capacity over the temperature is γ = 17.55 mJ/(mol K²) per formula unit. The bands alone give a plasma energy of E = 2.1 eV and a Fermi speed of v = 0.32 × 10⁶ m/s, in the mean over directions. With no isotropic transition, no gap, penetration depth or coherence length is given.", "With an eighth of the points on the mesh for the Fermi surface, λ comes out 3% higher. The full mesh's density of states is within 3% of the converged one. The phonons' own mesh wasn't refined. At q = (0, 0, 0.5), q = (0, 0.5, −0.5), q = (0.5, 0, 0) and q = (0.5, −0.5, 0) in the reciprocal axes of the cell that is given, where a distortion would double the primitive cell, the phonons are merely interpolated, so an instability there could be missed.", "The remaining notes are on the crystal's structure and ground state.", "The crystal's relaxation began in space group R-3 with 7 atoms in the primitive cell, and didn't keep that symmetry.", "DFT often gives a metal weak moments that the real one lacks, so this one's may not be real."]}, "run_times": {"this_property": ["r²SCAN single point (7 atoms, 24 k-points): 10 s on 4 vCPUs (Intel Xeon).", "r²SCAN relaxation, 3 runs (7 atoms): from 9 s (128 k-points, 5 steps) to 27 s (280 k-points, 5 steps) on 16 vCPUs, summing to 56 s.", "r²SCAN DFPT electron–phonon coupling with its ground state, Boltzmann resistivity and Eliashberg equations (7 atoms, 216 k-points, 8-point q-mesh, 4,096-point fine k- and q-mesh): 49 min on 60 vCPUs (Intel Xeon).", "Together these used 49 vCPU-hours."]}}